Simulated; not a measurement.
{"formula": "Cu2Al2SeS3", "space_group": "C2", "property": "Seebeck coefficient against doping and temperature", "of": {"carriers": "holes"}, "method": {"name": "Boltzmann equation at a constant relaxation time, on HSE06's bands with spin–orbit coupling, as our own script fitted them to its levels and r²SCAN's", "program": "The DFT code and BoltzTraP2 26.3.1"}, "notes": ["BoltzTraP2 interpolated the bands from 411 k-points that symmetry leaves distinct, and misses further points near the edges by about 2 meV.", "Each mass is that of one parabolic band with as many holes and the same conductivity or Seebeck coefficient.", "The values without an axis are for grains of all orientations side by side. In so low a symmetry the axes are the conductivity's principal ones, which are found anew at each doping and temperature.", "While one sign of carrier conducts, the coefficient depends on how the relaxation time changes with energy, and not on its length. The second set of values has scattering in proportion to the density of states, which in doped crystals missed measurements by more, nearly always falling short, and sometimes had the wrong sign.", "Doping only moves the Fermi level in the static crystal's bands, which is crude at 10²¹ per cm³. Phonon drag and polarons are left out, and whether the crystal can be so doped or so heated isn't calculated.", "The remaining notes are on the crystal's structure and ground state.", "r²SCAN puts Cu's and Ag's filled d levels too high, so such a compound's gap is typically 0.6 to 1.1 eV too narrow, and can close."], "caution": "Some of these results are doubtful; see the notes after them.", "structure": {"cell": {"a": 11.871, "b": 5.365, "c": 5.369, "beta": 116.57}, "sites": [["Cu", "4c", 0.1321, 0, 0.8676], ["Al", "4c", 0.1274, 0.5205, 0.3839], ["Se", "2a", 0, 0.2625, 0], ["S", "2b", 0, 0.7578, 0.5], ["S", "4c", 0.2501, 0.2652, 0.7413]], "relaxed_in": "r²SCAN", "starting_structure": "a calculated one from the Open Quantum Materials Database"}, "values": {"net_doping_per_cm3": [1e+18, 1e+19, 1e+20, 1e+21], "seebeck_coefficient_microvolt_per_K": {"300 K": [515, 322, 163, 87], "600 K": [678, 481, 296, 158], "900 K": [770, 572, 378, 204]}, "seebeck_coefficient_with_scattering_by_density_of_states_microvolt_per_K": {"300 K": [420, 228, 74, 8], "600 K": [547, 350, 166, 41], "900 K": [634, 436, 244, 88]}, "seebeck_coefficient_by_axis_microvolt_per_K": {"best conducting": {"300 K": [502, 309, 148, 70], "600 K": [650, 453, 268, 136], "900 K": [742, 544, 351, 184]}, "second": {"300 K": [534, 340, 177, 92], "600 K": [696, 499, 312, 168], "900 K": [785, 587, 392, 216]}, "third": {"300 K": [536, 344, 191, 111], "600 K": [722, 525, 338, 181], "900 K": [799, 601, 405, 220]}}, "conductivity_over_relaxation_time_1e18_per_ohm_m_s": {"300 K": [0.029, 0.29, 2.6, 19], "600 K": [0.022, 0.22, 2.1, 17], "900 K": [0.017, 0.17, 1.7, 15]}, "conductivity_over_relaxation_time_by_axis_1e18_per_ohm_m_s": {"best conducting": {"300 K": [0.052, 0.51, 4.2, 25], "600 K": [0.033, 0.33, 3.0, 21], "900 K": [0.022, 0.22, 2.2, 18]}, "second": {"300 K": [0.023, 0.23, 2.2, 18], "600 K": [0.02, 0.19, 1.9, 17], "900 K": [0.017, 0.17, 1.6, 15]}, "third": {"300 K": [0.013, 0.13, 1.3, 15], "600 K": [0.013, 0.13, 1.3, 14], "900 K": [0.013, 0.13, 1.2, 12]}}, "fermi_level_below_the_valence_band_top_eV": {"300 K": [-0.09, -0.02, 0.05, 0.19], "600 K": [-0.25, -0.13, -0.01, 0.15], "900 K": [-0.46, -0.28, -0.1, 0.1]}, "conductivity_mass_in_electron_masses": {"300 K": [0.96, 0.98, 1.1, 1.5], "600 K": [1.3, 1.3, 1.3, 1.6], "900 K": [1.6, 1.6, 1.7, 1.9]}, "seebeck_mass_in_electron_masses": {"300 K": [1.2, 1.2, 1.5, 3.1], "600 K": [2.1, 2.1, 2.3, 3.3], "900 K": [2.8, 2.8, 2.9, 3.3]}, "highest_power_factor_over_relaxation_time_1e10_W_per_m_K2_s": {"300 K": 15, "600 K": 43, "900 K": 63}, "doping_at_that_power_factor_per_cm3": {"300 K": 1e+21, "600 K": 1e+21, "900 K": 1e+21}, "seebeck_coefficient_at_that_power_factor_microvolt_per_K": {"300 K": 87, "600 K": 158, "900 K": 204}, "with_a_coefficient_of_at_least_100_microvolt_per_K": {"highest_power_factor_over_relaxation_time_1e10_W_per_m_K2_s": {"300 K": 11}, "doping_at_that_power_factor_per_cm3": {"300 K": 5e+20}, "seebeck_coefficient_at_that_power_factor_microvolt_per_K": {"300 K": 101}}, "gap_of_these_bands_eV": 2.85}, "ground_state": {"method": "r²SCAN", "program": "dft", "energy_above_hull_meV_per_atom": 5, "magnetic_order": "none"}, "notes_on_the_results": {"notes": ["The bands are r²SCAN's, corrected by a fit to HSE06's own levels at 56 k-points. Near the edges the fit misses a point that is left out of it by about 3 meV, on average.", "The bands have a gap of 2.85 eV, against a gap of 2.01 eV in r²SCAN with spin–orbit coupling.", "Within 0.3 eV of their top, the valence bands have maxima at Γ (one valley), at Γ (one valley, 0.14 eV lower), at Γ (one valley, 0.22 eV lower) and at the zone-boundary point k = (0.5, 0.5, −0.5) (2 valleys, with one spin, 0.26 eV lower). Here k is in the reciprocal axes of the conventional cell. Valleys with a barrier of under 15 meV between them count as one. Where the coupling parts the spins, a valley that is named for a point may lie beside it.", "The highest power factor is sought among the dopings of 10¹⁷ to 10²¹ per cm³ that give the coefficient the carriers' own sign, and leave the Fermi level within 0.5 eV of the gap. At 300, 600 and 900 K it is still rising at one of those limits. At 300 K its coefficient is under 100 μV/K in size, so the carriers' own conduction of heat would leave a poor thermoelectric."], "on_the_method": {"known_error": "In our only tests with gaps over 1 eV in r²SCAN, on three oxides and TiCoSb, whose gaps reach 2.2 eV, it fell short of all 14 measured coefficients, typically by a third."}}, "run_times": {"this_property": ["r²SCAN+SOC single point with band energies, 6 runs (8 atoms, 60 k-points): from 12 s (bands at 13 k-points) to 32 s (bands at 173 k-points) on 16 vCPUs (AMD EPYC), summing to 1.9 min.", "Gaussian-process model of a hybrid's correction to the bands, 3 runs: 2 to 4 s each on 4 vCPUs (AMD EPYC), summing to 8 s.", "HSE06+SOC single point with band energies, 2 runs (8 atoms, 32 k-points, light settings): 2.1 min (bands at 19 k-points) and 2.9 min (bands at 24 k-points) on 16 vCPUs (AMD EPYC).", "BoltzTraP2, band interpolation and Boltzmann transport (8 atoms, 14 bands, 411 irreducible k-points): 8 s on 4 vCPUs (AMD EPYC).", "BoltzTraP2, band interpolation and search for valleys (8 atoms, 14 bands, 411 irreducible k-points): 6 s on 4 vCPUs (AMD EPYC).", "Together these used 1.9 vCPU-hours."]}}